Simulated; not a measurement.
{"material": "YAu on AlN(10-10)", "family": "contacts to nitride semiconductors", "design": {"semiconductor": "AlN", "face": "(10-10)", "contact": "YAu"}, "name": "YAu on AlN(10-10)", "semiconductor": "AlN", "semiconductor_face": "(10-10)", "contact": "YAu", "contact_structure": "relaxed from COD 1510318", "contact_space_group": "Pm-3m", "spin": "none, so any magnetic order is left out", "terminating_element": null, "segregated_element": null, "method": "Periodic cells of alternating semiconductor and contact, each with two interfaces and its own orientation of the contact, which takes the strain. The learned potential PET-MAD chose each cell's endings and arrangement. Our DFT code then relaxed all but the semiconductor's middle in r²SCAN (PAW, 480 eV). A barrier joins r²SCAN's Fermi level to the bulk's HSE06 band edges through the electrostatic potential in that middle, with spin–orbit coupling in the valence edge. It and the interface energy are means of the cell's two interfaces. The interface energy is against the bulk semiconductor and the strained contact, whose strain energy is the learned potential's, at the chemical potentials given, which are in the middle of any range that is left free, and against the pure element for any added atoms. That with no reservoir has each cell at the potentials that favour it least, of those that the two crystals allow. A relaxation has settled once its forces are under 0.12 eV/Å and the next step promises under 0.03 eV, or once they are under 0.35 eV/Å and two steps have gained under 0.03 eV.", "check_against_measurements": {"summary": "This method failed its comparison with measurements on such contacts. Against published electron barriers of 13 contacts on GaN and AlN, it was 1.16 eV off (root mean square), though studies of n-type and p-type layers differ by more than that among themselves. Within one study, the difference between two contacts was 1.00 eV off, which is worse than the 0.42 eV of predicting none. AlGaN₂, BN, most compounds and interface energies are unchecked. That comparison came before the search was made to favour stoichiometric faces, and a rerun of most of its cases was still worse than predicting none. The calculated gaps of GaN and AlN are 3.15 and 5.61 eV, against a measured 3.43 (Liu et al., MRS Proceedings) and 6.02 (Physical Review B 82, 075208, 2010). So these values are this method's, and aren't known to be a real contact's.", "properties": {}}, "notes": ["with one cell, the barrier is that of the arrangement found, and another search could give a different one", "every interface is clean and at 0 K; the search lets the outer 3 to 4 Å of each crystal mix, which for a reactive metal can take up most or all of the contact, as that may be only 11 Å thick", "the search is short and can miss the lowest arrangement, and the barriers have no image lowering or band bending", "the k-mesh is shifted to leave out the zone's centre, so states at a band's very edge aren't sampled; a negative barrier means that the Fermi level lies in the band, and its size is rough", "VASP supplied the band edges' small steps from the k-mesh to the true extrema, and the spin–orbit shift", "in choosing the cells, any more or less N than a stoichiometric face has was priced at whichever end of the semiconductor's range of chemical potentials favours it least"], "electron_barrier_eV": 2.65, "hole_barrier_eV": 2.96, "hse06_band_gap_eV": 5.61, "interface_energy_J_per_m2": 1.54, "interface_energy_with_no_reservoir_J_per_m2": 1.7, "values_are": "means over the cells", "cells_without_a_result": 0, "barrier_standard_error_eV": 0.27, "barrier_standard_error_is": "from the 0.27 eV by which such a contact's cells usually scatter", "chemical_potentials_against_the_elements_eV": {"Al": -1.63, "N": -1.63, "Y": -0.94, "Au": -0.94}, "cells": [{"contact_face": "(111)", "contact_strains_percent": [6.1, -1.9], "area_angstrom2": 46.3, "formula": "Al53Au13N53Y12", "electron_barrier_eV": 2.65, "hole_barrier_eV": 2.96, "interface_energy_J_per_m2": 1.54, "rough_electron_barriers_at_the_semiconductors_upper_and_lower_faces_from_the_field_in_its_middle_eV": [2.58, 2.71], "k_mesh": [6, 4, 1], "largest_force_eV_per_angstrom": 0.101, "relaxation_settled": true, "thickest_mixed_layer_angstrom": 0.0, "contact_atoms": 25, "contact_atoms_over_3.6_angstrom_from_the_semiconductors": 15, "structure_from_the_learned_potential": {"lattice_angstrom": [[0.0, 4.974, 0.0], [-9.318, 0.0, 0.0], [-1.181, 0.26, 36.97]], "species": ["Y", "Y", "Au", "Au", "Au", "Au", "Y", "Au", "Y", "N", "Al", "Al", "N", "Al", "N", "Al", "N", "Al", "N", "N", "Al", "N", "N", "Al", "Al", "Al", "N", "N", "N", "N", "Al", "Al", "Al", "Al", "N", "Al", "N", "Al", "N", "Al", "N", "Al", "N", "Al", "N", "Al", "N", "Al", "N", "Al", "N", "Al", "N", "Al", "N", "Al", "N", "Al", "N", "Al", "N", "Al", "N", "Al", "N", "Al", "N", "Al", "N", "Al", "N", "Al", "N", "Al", "N", "Al", "N", "Al", "N", "Al", "N", "Al", "N", "Al", "N", "Al", "N", "Al", "N", "Al", "N", "Al", "N", "Al", "Al", "Al", "N", "N", "N", "Al", "Al", "Al", "N", "N", "N", "N", "N", "Al", "N", "Al", "Al", "N", "Al", "Al", "N", "Y", "Au", "Y", "Au", "Y", "Y", "Au", "Au", "Y", "Y", "Au", "Au", "Y", "Y", "Au", "Au"], "cartesian_positions_angstrom": [[-8.268, 5.007, -16.499], [-3.428, 2.579, -16.065], [-5.616, 4.97, -15.393], [0.02, 2.512, -15.495], [-1.394, 4.945, -14.665], [-3.826, 0.716, -13.563], [-6.385, 2.644, -13.601], [-8.085, 0.293, -13.48], [-1.506, 2.558, -12.93], [-6.222, 3.054, -11.328], [-6.254, 4.94, -11.269], [-3.114, 4.954, -11.201], [-0.075, 3.059, -11.179], [-9.294, 4.919, -11.146], [-3.01, 3.091, -11.185], [-4.639, 2.493, -10.418], [-4.693, 0.584, -10.379], [-7.775, 2.486, -10.368], [-1.544, 0.624, -10.342], [-7.756, 0.589, -10.312], [-1.558, 2.515, -10.14], [-4.661, 3.071, -8.589], [-7.764, 3.072, -8.56], [-4.672, 4.971, -8.54], [-7.755, 4.968, -8.498], [-1.554, 4.989, -8.478], [-1.551, 3.102, -8.424], [-3.122, 0.602, -7.643], [-6.207, 0.593, -7.635], [-9.311, 0.601, -7.626], [-6.205, 2.494, -7.646], [-3.141, 2.501, -7.604], [-9.29, 2.497, -7.591], [-6.209, 0.011, -5.824], [-6.211, 3.084, -5.853], [-3.11, 0.014, -5.821], [-3.114, 3.09, -5.831], [0.002, 0.012, -5.812], [0.007, 3.09, -5.824], [-7.765, 2.501, -4.931], [-7.765, 0.602, -4.931], [-4.659, 2.501, -4.931], [-4.659, 0.602, -4.931], [-1.553, 2.501, -4.931], [-1.553, 0.602, -4.931], [-4.659, 0.014, -3.138], [-4.659, 3.089, -3.138], [-1.553, 0.014, -3.138], [-1.553, 3.089, -3.138], [-7.765, 0.014, -3.138], [-7.765, 3.089, -3.138], [-6.212, 2.501, -2.242], [-6.212, 0.602, -2.242], [-3.106, 2.501, -2.242], [-3.106, 0.602, -2.242], [0.0, 2.501, -2.242], [0.0, 0.602, -2.242], [-3.106, 0.014, -0.448], [-3.106, 3.089, -0.448], [0.0, 0.014, -0.448], [0.0, 3.089, -0.448], [-6.212, 0.014, -0.448], [-6.212, 3.089, -0.448], [-4.659, 2.501, 0.448], [-4.659, 0.602, 0.448], [-1.553, 2.501, 0.448], [-1.553, 0.602, 0.448], [-7.765, 2.501, 0.448], [-7.765, 0.602, 0.448], [-1.553, 0.014, 2.242], [-1.553, 3.089, 2.242], [-7.765, 0.014, 2.242], [-7.765, 3.089, 2.242], [-4.659, 0.014, 2.242], [-4.659, 3.089, 2.242], [-3.106, 2.501, 3.138], [-3.106, 0.602, 3.138], [0.0, 2.501, 3.138], [0.0, 0.602, 3.138], [-6.212, 2.501, 3.138], [-6.212, 0.602, 3.138], [0.0, 0.014, 4.931], [0.0, 3.089, 4.931], [-6.212, 0.014, 4.931], [-6.212, 3.089, 4.931], [-3.106, 0.014, 4.931], [-3.106, 3.089, 4.931], [-1.554, 2.502, 5.819], [-1.555, 0.602, 5.844], [-7.763, 2.501, 5.817], [-7.764, 0.601, 5.846], [-4.661, 2.5, 5.811], [-4.655, 0.602, 5.844], [-1.547, 4.984, 7.626], [-4.647, 4.982, 7.625], [-7.767, 4.983, 7.63], [-4.667, 3.089, 7.606], [-7.758, 3.085, 7.615], [-1.561, 3.088, 7.623], [0.0, 2.497, 8.494], [-3.126, 2.503, 8.493], [-6.207, 2.503, 8.499], [-6.186, 0.607, 8.547], [-0.009, 0.6, 8.551], [-3.099, 0.61, 8.572], [-3.24, 3.119, 10.237], [-9.252, 3.104, 10.258], [-6.218, 4.986, 10.312], [-6.25, 3.103, 10.308], [-9.301, 4.977, 10.344], [-3.052, 4.977, 10.346], [-7.737, 0.621, 11.178], [-7.785, 2.487, 11.166], [-4.718, 2.797, 11.342], [-1.533, 0.31, 11.463], [-1.606, 2.654, 11.628], [-4.5, 0.401, 12.455], [-7.233, 0.282, 13.309], [-8.736, 2.785, 13.702], [-1.382, 0.243, 13.851], [-4.614, 2.822, 14.534], [-1.701, 2.759, 15.534], [-6.016, 0.339, 15.909], [-3.261, 0.312, 16.69], [-7.928, 2.795, 16.521], [-4.889, 2.804, 17.781], [-0.287, 0.302, 17.297], [-1.667, 2.794, 18.53], [-6.372, 0.318, 18.747], [-3.32, 0.351, 19.524], [-7.622, 2.788, 20.021]]}, "structure_relaxed_in_r2scan": {"lattice_angstrom": [[0.0, 4.974, 0.0], [-9.318, 0.0, 0.0], [-1.134, 0.191, 36.881]], "species": ["Y", "Y", "Au", "Au", "Au", "Au", "Y", "Au", "Y", "N", "Al", "Al", "N", "Al", "N", "Al", "N", "Al", "N", "N", "Al", "N", "N", "Al", "Al", "Al", "N", "N", "N", "N", "Al", "Al", "Al", "Al", "N", "Al", "N", "Al", "N", "Al", "N", "Al", "N", "Al", "N", "Al", "N", "Al", "N", "Al", "N", "Al", "N", "Al", "N", "Al", "N", "Al", "N", "Al", "N", "Al", "N", "Al", "N", "Al", "N", "Al", "N", "Al", "N", "Al", "N", "Al", "N", "Al", "N", "Al", "N", "Al", "N", "Al", "N", "Al", "N", "Al", "N", "Al", "N", "Al", "N", "Al", "N", "Al", "Al", "Al", "N", "N", "N", "Al", "Al", "Al", "N", "N", "N", "N", "N", "Al", "N", "Al", "Al", "N", "Al", "Al", "N", "Y", "Au", "Y", "Au", "Y", "Y", "Au", "Au", "Y", "Y", "Au", "Au", "Y", "Y", "Au", "Au"], "cartesian_positions_angstrom": [[-8.389, 5.01, -16.581], [-3.462, 2.732, -15.952], [-5.806, 5.083, -15.274], [-0.129, 2.482, -15.596], [-1.49, 4.861, -14.659], [-3.87, 0.804, -13.561], [-6.444, 2.691, -13.583], [-8.212, 0.414, -13.488], [-1.465, 2.494, -12.922], [-6.219, 3.077, -11.312], [-6.248, 4.962, -11.268], [-3.099, 4.956, -11.226], [-0.058, 3.08, -11.145], [-9.263, 4.941, -11.179], [-2.998, 3.1, -11.163], [-4.627, 2.501, -10.438], [-4.677, 0.592, -10.37], [-7.769, 2.495, -10.368], [-1.53, 0.63, -10.335], [-7.739, 0.6, -10.28], [-1.546, 2.523, -10.149], [-4.656, 3.077, -8.575], [-7.755, 3.081, -8.535], [-4.664, 4.977, -8.56], [-7.748, 4.976, -8.505], [-1.545, 4.995, -8.508], [-1.544, 3.107, -8.414], [-3.113, 0.604, -7.639], [-6.196, 0.595, -7.624], [-9.307, 0.604, -7.616], [-6.198, 2.496, -7.652], [-3.134, 2.504, -7.616], [-9.285, 2.502, -7.599], [-6.208, 0.011, -5.834], [-6.21, 3.084, -5.84], [-3.109, 0.015, -5.837], [-3.114, 3.089, -5.822], [0.001, 0.013, -5.824], [0.007, 3.091, -5.812], [-7.765, 2.501, -4.931], [-7.765, 0.602, -4.931], [-4.659, 2.501, -4.931], [-4.659, 0.602, -4.931], [-1.553, 2.501, -4.931], [-1.553, 0.602, -4.931], [-4.659, 0.014, -3.138], [-4.659, 3.089, -3.138], [-1.553, 0.014, -3.138], [-1.553, 3.089, -3.138], [-7.765, 0.014, -3.138], [-7.765, 3.089, -3.138], [-6.212, 2.501, -2.242], [-6.212, 0.602, -2.242], [-3.106, 2.501, -2.242], [-3.106, 0.602, -2.242], [0.0, 2.501, -2.242], [0.0, 0.602, -2.242], [-3.106, 0.014, -0.448], [-3.106, 3.089, -0.448], [0.0, 0.014, -0.448], [0.0, 3.089, -0.448], [-6.212, 0.014, -0.448], [-6.212, 3.089, -0.448], [-4.659, 2.501, 0.448], [-4.659, 0.602, 0.448], [-1.553, 2.501, 0.448], [-1.553, 0.602, 0.448], [-7.765, 2.501, 0.448], [-7.765, 0.602, 0.448], [-1.553, 0.014, 2.242], [-1.553, 3.089, 2.242], [-7.765, 0.014, 2.242], [-7.765, 3.089, 2.242], [-4.659, 0.014, 2.242], [-4.659, 3.089, 2.242], [-3.106, 2.501, 3.138], [-3.106, 0.602, 3.138], [0.0, 2.501, 3.138], [0.0, 0.602, 3.138], [-6.212, 2.501, 3.138], [-6.212, 0.602, 3.138], [0.0, 0.014, 4.931], [0.0, 3.089, 4.931], [-6.212, 0.014, 4.931], [-6.212, 3.089, 4.931], [-3.106, 0.014, 4.931], [-3.106, 3.089, 4.931], [-1.554, 2.502, 5.832], [-1.554, 0.601, 5.836], [-7.762, 2.5, 5.827], [-7.764, 0.6, 5.836], [-4.66, 2.5, 5.823], [-4.655, 0.602, 5.832], [-1.545, 4.986, 7.637], [-4.64, 4.983, 7.63], [-7.763, 4.984, 7.639], [-4.662, 3.09, 7.601], [-7.752, 3.086, 7.61], [-1.556, 3.09, 7.622], [0.008, 2.497, 8.511], [-3.12, 2.506, 8.512], [-6.201, 2.505, 8.517], [-6.181, 0.607, 8.528], [-0.004, 0.601, 8.538], [-3.095, 0.611, 8.557], [-3.233, 3.126, 10.243], [-9.233, 3.107, 10.251], [-6.207, 4.988, 10.311], [-6.229, 3.108, 10.303], [-9.286, 4.981, 10.354], [-3.06, 4.988, 10.356], [-7.723, 0.636, 11.155], [-7.764, 2.507, 11.196], [-4.708, 2.842, 11.372], [-1.52, 0.334, 11.435], [-1.593, 2.675, 11.63], [-4.518, 0.427, 12.492], [-7.258, 0.312, 13.306], [-8.746, 2.825, 13.707], [-1.403, 0.251, 13.84], [-4.702, 2.836, 14.523], [-1.762, 2.755, 15.449], [-6.154, 0.343, 15.937], [-3.384, 0.33, 16.608], [-8.024, 2.811, 16.577], [-4.944, 2.83, 17.789], [-0.426, 0.31, 17.18], [-1.839, 2.79, 18.408], [-6.364, 0.336, 18.809], [-3.408, 0.4, 19.469], [-7.648, 2.794, 20.02]]}}], "notes_on_the_results": {"notes": ["the search could add or remove atoms at the chemical potentials given, as if from a reservoir, and the interface energy includes what that gained; had the two crystals been their only source, with pure elements left over, the same cells would give 1.70 J/m², or less if those elements reacted in turn"]}, "run_times": ["structure search with the learned potential PET-MAD (131 atoms): 481 s on 16 vCPUs (AMD EPYC).", "r²SCAN relaxation in our DFT code (131 atoms): 210 s on 16 vCPUs (Intel Xeon).", "r²SCAN single point in our DFT code (131 atoms): 483 s on 16 vCPUs (Intel Xeon)."]}